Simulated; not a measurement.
{"formula": "Bi3OsO8", "space_group": "P-1", "property": "Mössbauer parameters", "of": {"nucleus": "189Os"}, "method": {"name": "r²SCAN", "program": "dft", "known_error": "These runs use the DFT code's usual PAW data, as the ground state did."}, "notes": ["The parameters are for atoms at rest. Velocities are for the γ ray of 36.2 keV. The coupling is eQVzz, for the ground level's tabulated quadrupole moment Q of +860 mb (Stone, IAEA, INDC(NDS)-0833, 2021).", "The hyperfine field rests on the calculated magnetic order, leaves out its orbital and dipolar parts, which can be as large, and isn't given as a value. It has hardly been tested at this nucleus, and may be several times off.", "The isomer shift is against a source of ¹⁸⁹Ir, from the density at the nucleus by a straight line that is fitted to the measured shifts of 5 sites. So few sites, none of them in an alloy, make the known error itself unsure, and three of them are complex ions, which we calculated in salts of our own choice. We haven't compared this nucleus's calculated couplings with measured ones.", "Spin–orbit coupling is left out, which can move the gradients at and beside Bi and Os. In our tests it moved some heavy elements' by next to nothing, and Bi's in Bi₂Se₃ by over half.", "The gradients are those of the magnetic state, whose order, uneven filling of the orbitals or slight distortion can give a site a gradient or an asymmetry that the structure's symmetry forbids.", "The gradient at Os depends on how its open d shell is filled, which spin–orbit coupling, left out here, can change. In our tests on four salts of Fe with nearly degenerate d orbitals, the splittings were mostly 1.6 to 3 times too large.", "The remaining notes are on the crystal's structure and ground state.", "The magnetic orders were compared without spin–orbit coupling, which is strong on Os, and can change which is lowest.", "r²SCAN can choose the wrong magnetic order, or give one to a crystal that really has none."], "caution": "The crystal's structure or ground state is in some doubt; see the notes after the results.", "values": {"sites": {"Os": {"isomer_shift_mm_per_s": -1.56, "quadrupole_coupling_mm_per_s": 11.58, "Vzz_1e21_V_per_m2": 16.3, "asymmetry": 0.29, "Vzz_axis": "towards a neighbouring O", "contact_hyperfine_field_T": null}}}, "structure": {"cell": {"a": 6.389, "b": 7.342, "c": 7.619, "alpha": 112.27, "beta": 91.43, "gamma": 93.95}, "sites": [["Bi", "2i", 0.1718, 0.4053, 0.1444], ["Bi", "2i", 0.2651, 0.3049, 0.6057], ["Bi", "2i", 0.2874, 0.8897, 0.1931], ["Os", "2i", 0.2378, 0.816, 0.6783], ["O", "2i", 0.0106, 0.6749, 0.1615], ["O", "2i", 0.053, 0.1528, 0.2973], ["O", "2i", 0.1715, 0.5943, 0.462], ["O", "2i", 0.2038, 0.6678, 0.831], ["O", "2i", 0.2627, 0.9771, 0.5109], ["O", "2i", 0.3128, 0.0434, 0.8732], ["O", "2i", 0.4553, 0.6459, 0.2052], ["O", "2i", 0.4723, 0.2354, 0.3502]], "relaxed_in": "r²SCAN", "starting_structure": "a guess, made by putting other elements into another crystal's structure, and relaxing or resizing it with learned potentials"}, "ground_state": {"method": "r²SCAN", "program": "dft", "energy_above_hull_meV_per_atom": 0, "magnetic_order": "antiferromagnetic"}, "notes_on_the_results": {"notes": ["At Os the calculation gives a contact hyperfine field of size 29.7 T.", "By Löwdin's projections in the DFT code, Os's d orbitals hold 5.52 electrons, and dxy + dx²−y² − (dxz + dyz)/2 − dz² is −0.18, with z along the axis of Vzz. These counts move charge from anions to cations, so they compare only between sites with like neighbours, and to about 0.03 electron. A positive imbalance makes Vzz more positive, but uneven p orbitals, which aren't counted, often outweigh it.", "The remaining notes are on the crystal's structure and ground state.", "The crystal's relaxation began in space group Cmcm with 24 atoms in the primitive cell, and didn't keep that symmetry.", "The pattern of the opposed spins is in doubt, since the order that was lowest in rougher runs seems to lack a change of structure by which the ground state gained.", "Without a U, the gap in r²SCAN of a compound with moments on an open d shell can be several times too narrow."]}, "run_times": {"this_property": ["r²SCAN single point with electric field gradients (96 atoms, 96 k-points, spin-polarised): 6.9 min on 60 vCPUs (Intel Xeon).", "r²SCAN single point (96 atoms, 96 k-points, spin-polarised): 50 min on 32 vCPUs (Intel Xeon).", "Together these used 34 vCPU-hours."]}}